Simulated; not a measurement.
{"title": "A matched pair for the selective deposition of Ru: Ru(EtCp)(dmpd), with BuPO₃H₂ as the inhibitor, on TiN(100) and on SiO₂", "precursor": "Ru(EtCp)(dmpd) [(2,4-dimethylpentadienyl)(ethylcyclopentadienyl)ruthenium]", "inhibitor": "BuPO₃H₂ [butylphosphonic acid]", "co-reactant": "H₂ [hydrogen]", "series": ["Selective deposition: each precursor, after BuPO₃H₂ [butylphosphonic acid], on two surfaces. The first is bare TiN(100), and the second is amorphous SiO₂ with 4.1 OH per nm²", "Selective deposition: Ru(EtCp)(dmpd) [(2,4-dimethylpentadienyl)(ethylcyclopentadienyl)ruthenium], after each inhibitor, on two surfaces. The first is bare TiN(100), and the second is amorphous SiO₂ with 4.1 OH per nm²"], "method": "Plane-wave PAW DFT, on periodic slabs. Learned potentials quenched any glass and proposed the poses and paths, and r²SCAN+rVV10 refined the lowest, so it gives the structures, bond lengths and charges. The other functionals' energies are single points on those structures, with hybrids only where the slab has a gap. A lower pose or path may exist, and only a few sorts of first reaction were searched. On a layer those were up to three sorts at what is left of the surface, and one attack on the inhibitor.", "known_errors": "Such calculations failed our test of whether they predict a measured selectivity. A kinetic rule, which we fixed beforehand, turned their energies into a call of growth on one surface, on the other, or with no selectivity. It was right for 22 of 50 published cases (44%), where always saying “no selectivity” is right for 25. Of the 25 selective cases it got 6 and had 3 backwards, and it called 9 of the other 25 selective. Where all the functionals agreed it was right for 19 of 38. On 24 further cases it got 11, as does that same guess. This tests the slabs, the energies and that rule together, and says nothing of any one energy's accuracy. The simpler comparisons of rates that are given here weren't tested themselves, and neither they nor the methods' agreement should be read as a forecast of whether or where a film grows. Each surface is one small, ideal patch, which is taken to stay as it is. A rate is that of the most reactive site that was found, however scarce, so a face with few such sites can seem as reactive as one with many. Steps, grain boundaries, dirt, later reactions, the precursor's decomposition in the gas and the growth of nuclei are left out, so a ratio of first steps' rates isn't a film's selectivity. This method's transition states missed our check against measurements: r²SCAN+rVV10 put 18 of 19, mostly of small molecules on silicon and metals, lower against the gas than experiments do, and was off by 0.38 eV on average (76% of their mean size, or 3.7 decades in a rate at 250 °C), and rev-vdW-DF2 by 0.30 eV (59%). A second check judged r²SCAN+rVV10's mean errors by pass marks that we fixed beforehand. Its measurements are mostly of small molecules, and its desorptions mostly of weakly bound ones, near 200 K. The 55 free-energy barriers to desorption from metals were 22% off, mostly too high, which passes, but is no better than guessing one value for all (rev-vdW-DF2 was 30% off, mostly too low, and misses). Without Au and Ag r²SCAN+rVV10's error is 32%, which would miss. The 31 on bare oxides and graphite were 18% off, which passes (rev-vdW-DF2 was 29% off, and misses). The 20 prefactors of desorption were 1.5 decades off, mostly too high, which only just passes, but is no better than guessing one value for all. The 16 free-energy barriers to a first reaction on metals were 26% off, mostly too low, which misses (rev-vdW-DF2 was 26% off, mostly too low, and misses). The 14 free-energy barriers to a layer's decomposition on metals were 51% off, mostly too high, which misses, and is no better than guessing one value for all (rev-vdW-DF2 was 50% off, and misses). The worst was four times too high, in a perfect layer that left its fragments no free site, and 3 more layers gave no value. The 10 chances that a precursor reacts at a collision were 4.2 decades off, too high in 8, which misses, and is no better than guessing one value for all (rev-vdW-DF2 was 4.0 decades off, too high in 8, and misses). About half of those references are our estimates from the dose that saturates a face, whereas the calculation is for its best site. The 12 chances that H₂ or CH₄ reacts at a collision with a metal were 1.6 decades off, too high in 12, which passes (rev-vdW-DF2 was 1.0 decades off, too high in 10, and passes). The 43 full layers' densities were 27% off, which misses. On metals the outcome was right for 42 of 43 molecules that react on heating, and 18 of 27 that leave whole, which misses. Another 5 of its slowest cases hadn't ended. No rate was checked for a precursor of Mo, Ru or Hf, on a native oxide, or for any precursor on a layer. The SiO₂ slab isn't in its lowest form. The values here count from the slab as it was prepared, unless they say otherwise.", "definitions": "Energies are electronic ones, in eV, with no zero-point term. A binding energy, a top and a reaction energy count from the surface and the molecule apart, and are negative where they lie lower. A reaction's top is its highest saddle, or what stands in for one, and its products may lie higher still. Its barrier is that top above the whole molecule's bound state, as it's given. No barrier was searched between that state and the gas or a path's start, so the desorption barrier is taken as the binding's size. A reaction's values are those of the site where its path was followed, and its product may lie lower at another. A table of the fastest reaction's rates takes each method's own fastest at each temperature. But on a layer each reaction's way in from the gas was followed too, and gives the top where it's the harder step. A layer's loss counts from the intact layer, with any co-reactant apart. It's that of one of the better-held molecules, so a weaker one may go sooner, and the last ones later. A method that has no value for it is given r²SCAN+rVV10's in the fates. Those and the uptakes are a freshly dosed layer's, before any co-reactant. A star marks what is bound to the surface, and ·H a molecule or ligand that has taken up a hydrogen.", "rates": {"about": "Rates are by transition-state theory, from each named method's energies on r²SCAN+rVV10's structures, with a value for each temperature. The spread is the range of the methods' logarithms. rev-vdW-DF2 and optB88-vdW are close kin, so their agreement shows little. Gases are ideal, with their translation, rigid rotation, symmetry number and spin. Calculated vibrations are r²SCAN+rVV10's harmonic ones, of the whole molecule and of the surface's light atoms that it engages. A small imaginary one counts as real, and any under 50 cm⁻¹ is raised to that. Estimated vibrations come from a rule of ours, which turns a gas's rigid motions into soft vibrations and is fitted to calculated ones, so their prefactors are only typical ones. On 919 calculated states, most of them outside that fit, it misses the free energy's thermal part by 12% on average (about 13-fold in a rate at 280 °C), and by far more with bulky ligands, so it's shifted to match a like calculated state where there is one. For a bulky precursor that is bonded or reacting on an insulator's layer, that shift instead comes from fits of ours to how tightly its structure is held, made on about 4,000 calculated states. With each face left out in turn, they miss those states' thermal part by 5% on average (about threefold in a rate at 250 °C). They're less sure in the most crowded states, and at a top that is no saddle. On a conductor's layer the same fits are used, and are less sure, since they were made on insulators. They're corrected there by half of their mean miss on the clean face, for that precursor or else for others. Every site is taken to cover 0.2 nm², to match the calculated one, to ignore its neighbours and to trap each molecule that strikes it while it's empty. Desorption follows from that by detailed balance. “At once” marks a constant over kT/h, about 10¹³ s⁻¹, where this theory fails and no spread is given. A reaction's rate is how fast an unreacted site is converted for good, if that were its only reaction. A product can fall back until its by-product leaves, or until a further step uses it up, which is assumed to take a second. Only the time that a site spends unreacted is counted, so a rate can exceed that step's. A reaction with no barrier, whose product lies below the bound molecule, is taken straight from the gas, with no wait as that molecule, so its rate is an upper limit. A layer's group that leaves as a molecule counts as lost only once it's in the gas. An H atom that splits off an arriving molecule on a metal is assumed not to return. The rate includes the wait for a molecule, so it can't exceed the collisions, and methods that all reach that limit may still differ on the barrier. Tunnelling, other conformers and a weakly bound molecule's free gliding are left out, so the spread isn't the whole error. These are single steps on an ideal face, and not rates of growth.", "celsius": [150, 250, 350], "pressures_Pa": {"precursor": 10, "inhibitor": 100, "co-reactant": 100}}, "surfaces": {"TiN(100)": {"is": "bare TiN(100)", "work_function_eV": {"r²SCAN+rVV10": 2.79}}, "SiO₂": {"is": "amorphous SiO₂ with 4.1 OH per nm²", "note": "This is one patch of 1.5 nm² of one glass, whose sites differ from each other and from other patches'. It has strained small rings, and hollows about 5 Å deep.", "slab's_band_edges_from_the_vacuum_eV": {"r²SCAN+rVV10": {"highest_filled": -8.15, "lowest_empty": -1.93}, "HSE06-D3(BJ)": {"highest_filled": -9.09, "lowest_empty": -1.75}}}}, "precursor_on_the_clean_surfaces": {"TiN(100)": {"whole_molecule": {"shortest_distances_Å": {"its H to the face's Ti": 2.2}, "bader_charge_of_the_bound_molecule_e": -0.08, "binding_energy_eV": {"r²SCAN+rVV10": -1.18, "rev-vdW-DF2": -0.95, "optB88-vdW": -1.2, "spread": "0.25 eV (21%)"}, "vibrations": "calculated", "desorption": {"log10_prefactor_per_second_at_250_C": 17.9, "log10_rate_constant_per_second": {"r²SCAN+rVV10": [4.9, 7.4, 9.0], "rev-vdW-DF2": [7.6, 9.6, 10.9], "optB88-vdW": [4.7, 7.3, 8.9], "spread": [2.9, 2.3, 2.0]}}}, "fastest_reaction_by_r²SCAN+rVV10_at_250_C": {"equation": "Ru(EtCp)(dmpd) → Ru(EtCp)* + dmpd*", "doubts": ["Some of these results are doubtful; see the notes after them."], "sort": "scission of its Ru–dmpd bond", "lengths_at_its_top_Å": {"Ru–C, parting": 4.51}, "bader_charge_of_the_gas's_atoms_at_its_end_e": -1.0, "reaction_energy_eV": {"r²SCAN+rVV10": -1.68, "rev-vdW-DF2": -1.23, "optB88-vdW": -1.62, "spread": "0.45 eV (27%)"}, "vibrations": "calculated", "log10_prefactor_per_second_at_250_C": 12.5, "notes_on_the_results": {"doubts": ["One of its bonds parts where no saddle was located, so its saddle is that of another stage.", "On its path the molecule comes near its periodic image, so the values include that contact.", "Its reaction energy is that of a lower form of the product, to which no way was calculated."]}}, "other_reactions": [{"equation": "Ru(EtCp)(dmpd) → C₁₄H₁₉Ru* + H*, by C–H scission, with the H going to the face's N", "r²SCAN+rVV10": {"reaction_energy_eV": -0.44}, "notes_on_the_results": {"doubts": ["At 250 °C its product mostly falls back."]}}, {"equation": "Ru(EtCp)(dmpd) → Ru(dmpd)* + EtCp*", "doubts": ["Some of these results are doubtful; see the notes after them."], "r²SCAN+rVV10": {"reaction_energy_eV": -2.13}, "notes_on_the_results": {"doubts": ["Another proposed path, which might be lower, came to nothing in DFT.", "On its path the molecule comes near its periodic image, so the values include that contact.", "Its reaction energy is that of a lower form of the product, to which no way was calculated."]}}, {"equation": "Ru(EtCp)(dmpd) → C₁₄H₁₉Ru* + H*, by C–H scission, on the face's metal atoms", "r²SCAN+rVV10": {"reaction_energy_eV": -0.71}}]}}, "inhibitor_on_the_clean_surfaces": {"TiN(100)": {"whole_molecule": {"shortest_distances_Å": {"its P to the face's N": 1.66, "its O to the face's Ti": 2.11}, "its_most_stretched_bond": "P–O, by 15%", "bader_charge_of_the_bound_molecule_e": -0.02, "binding_energy_eV": {"r²SCAN+rVV10": -1.8, "rev-vdW-DF2": -1.46, "optB88-vdW": -1.58, "spread": "0.34 eV (19%)"}, "vibrations": "calculated", "desorption": {"log10_prefactor_per_second_at_250_C": 20.9, "log10_rate_constant_per_second": {"r²SCAN+rVV10": [0.8, 4.7, 7.3], "rev-vdW-DF2": [4.8, 7.9, 10.0], "optB88-vdW": [3.4, 6.7, 9.0], "spread": [4.0, 3.2, 2.7]}}}, "fastest_reaction_by_r²SCAN+rVV10_at_250_C": {"equation": "BuPO₃H₂ → O₂P(OH)Bu* + H*, by O–H scission, with the H going to the face's N", "doubts": ["Some of these results are doubtful; see the notes after them."], "sort": "scission of its O–H bond at the face's N", "bader_charge_of_the_gas's_atoms_at_its_end_e": -0.43, "reaction_energy_eV": {"r²SCAN+rVV10": -2.67, "rev-vdW-DF2": -2.26, "optB88-vdW": -2.5, "spread": "0.41 eV (15%)"}, "vibrations": "calculated", "notes_on_the_results": {"doubts": ["No barrier was found on the path to its product, so its rate is an upper limit."]}}, "notes_on_the_results": {"doubts": ["The bound molecule's P has become five-fold, by a covalent bond to the face's N. The binding includes that addition, and no barrier to it was searched for."]}}, "SiO₂": {"whole_molecule": {"shortest_distances_Å": {"its O to the face's H": 1.61, "its H to the face's O": 1.77}, "bader_charge_of_the_bound_molecule_e": 0.02, "binding_energy_eV": {"r²SCAN+rVV10": -1.62, "rev-vdW-DF2": -1.52, "optB88-vdW": -1.73, "HSE06-D3(BJ)": -1.7, "ωB97M-V": -1.57, "spread": "0.21 eV (13%)"}, "vibrations": "calculated", "desorption": {"log10_prefactor_per_second_at_250_C": 20.7, "log10_rate_constant_per_second": {"r²SCAN+rVV10": [2.3, 5.8, 8.2], "rev-vdW-DF2": [3.5, 6.8, 9.0], "optB88-vdW": [1.0, 4.8, 7.3], "HSE06-D3(BJ)": [1.3, 5.0, 7.5], "ωB97M-V": [2.9, 6.3, 8.6], "spread": [2.5, 2.0, 1.7]}}}, "fastest_reaction_by_r²SCAN+rVV10_at_250_C": {"equation": "OH* + BuPO₃H₂ → O₂P(OH)Bu* + H₂O", "sort": "condensation of its O–H with the face's O–H group", "lengths_at_its_top_Å": {"O–H, parting": 1.57, "Si–O, parting": 2.0, "H–O, forming": 1.0, "Si–O, forming": 1.71}, "reaction_energy_with_the_by_product_in_the_gas_eV": {"r²SCAN+rVV10": -0.85, "rev-vdW-DF2": -0.8, "optB88-vdW": -0.96, "HSE06-D3(BJ)": -0.97, "ωB97M-V": -0.88, "spread": "0.17 eV (20%)"}, "the_same_with_the_product_settled_to_a_lower_form_which_the_rates_do_not_use_eV": {"r²SCAN+rVV10": -1.06, "rev-vdW-DF2": -1.01, "optB88-vdW": -1.19, "HSE06-D3(BJ)": -1.18, "ωB97M-V": -1.04, "spread": "0.18 eV (17%)"}, "desorption_barrier_of_the_by_product_eV": {"r²SCAN+rVV10": 0.46, "rev-vdW-DF2": 0.36, "optB88-vdW": 0.41, "HSE06-D3(BJ)": 0.38, "ωB97M-V": 0.41, "spread": "0.10 eV (22%)"}, "vibrations": "calculated", "log10_prefactor_per_second_at_250_C": 12.1}, "other_reactions": [{"equation": "BuPO₃H₂ → O₂P(OH)Bu* + H*, by O–H scission, opening one of the face's Si–O bonds", "doubts": ["Some of these results are doubtful; see the notes after them."], "r²SCAN+rVV10": {"reaction_energy_eV": -1.45}, "notes_on_the_results": {"doubts": ["At 250 °C its product mostly falls back.", "Its top has no imaginary vibration among the atoms that were moved, so it's very flat, or needs more of the face to move.", "Its reaction energy is that of a lower form of the product, to which no way was calculated."]}}]}}, "inhibitor_layers": {"TiN(100)": {"form": "a layer of PC₄H₁₀O₃ from BuPO₃H₂, held by O–Ti bonds (BuPO₃H₂ → PC₄H₁₀O₃* + ½ H₂)", "doubts": ["Some of these results are doubtful; see the notes after them."], "molecules_in_the_cell": 10, "molecules_per_nm2": 5.6, "height_Å": 8.7, "bonds_to_the_face": {"O–Ti": {"for_each_molecule": 2.0, "mean_Å": 2.04}}, "share_of_the_face_hidden_from_above": 1.0, "widest_opening_from_above_Å": 0.0, "widest_opening_with_one_missing_Å": 1.9, "energy_of_adding_the_first_eV": {"r²SCAN+rVV10": -3.25, "rev-vdW-DF2": -2.82, "optB88-vdW": -3.09, "spread": "0.43 eV (13%)"}, "loss_by_heat": {"equation": "2 PC₄H₁₀O₃* → PC₄H₁₀O₂* + PC₄H₉O₃* + HO*", "doubts": ["An acid's layer on a metal may also decompose by C–H scission, which wasn't searched, and so may go far sooner than this.", "Some of these results are doubtful; see the notes after them."], "reaction_energy_eV": {"r²SCAN+rVV10": 2.65, "rev-vdW-DF2": 2.56, "optB88-vdW": 2.51, "spread": "0.14 eV (5%)"}, "vibrations": "calculated and estimated", "notes_on_the_results": {"doubts": ["By r²SCAN+rVV10 at 250 °C its product mostly falls back, so its rate of crossing is an upper limit on its decomposing by this path.", "In 2 PC₄H₁₀O₃* → PC₄H₁₀O₂* + PC₄H₉O₃* + HO* nothing was followed to the gas. Its products lie where the path ended, which may be far above their lowest places. So the molecule may decompose nearly as fast as it crosses that top."]}}, "loss_by_H₂": {"equation": "C₄H₁₀O₃P* + H₂ → BuPO₃H₂ + H*", "doubts": ["Some of these results are doubtful; see the notes after them."], "note": "In r²SCAN+rVV10 its top is crossed far faster than this, and the rate is set by the escape of what leaves.", "reaction_energy_with_the_by_product_adsorbed_eV": {"r²SCAN+rVV10": 2.33, "rev-vdW-DF2": 2.24, "optB88-vdW": 2.33, "spread": "0.09 eV (4%)"}, "vibrations": "calculated", "notes_on_the_results": {"doubts": ["A stretch of its way has no located saddle, and a higher one may lie there.", "This is of H₂'s binding. No bound state of the whole molecule was found."]}}, "notes_on_the_results": {"doubts": ["The program warned of the cell with 6 molecules (density in vacuum).", "The program warned of the cell with 7 molecules (density in vacuum).", "The program warned of the cell with 8 molecules (density in vacuum).", "The program warned of the cell with 9 molecules (density in vacuum).", "The program warned of the cell with 10 molecules (density in vacuum).", "The program warned of the cell with 11 molecules (density in vacuum).", "The program warned of the layer with a hole (density in vacuum)."]}}, "SiO₂": {"form": "a layer of PC₄H₁₀O₃ from BuPO₃H₂, held by O–Si bonds, in place of some of the face's OH (BuPO₃H₂ + OH* → PC₄H₁₀O₃* + H₂O)", "molecules_in_the_cell": 5, "molecules_per_nm2": 3.4, "height_Å": 6.0, "bonds_to_the_face": {"O–Si": {"for_each_molecule": 1.0, "mean_Å": 1.62}}, "hydrogen_bonds": {"the face's O–H to its O": {"for_each_molecule": 0.2, "mean_Å": 1.59}, "its O–H to the face's O": {"for_each_molecule": 0.2, "mean_Å": 1.89}}, "share_of_the_face_hidden_from_above": 0.88, "widest_opening_from_above_Å": 2.2, "widest_opening_with_one_missing_Å": 2.9, "face's_protons_left_in_the_cell": {"O–H": 1}, "energy_of_adding_the_first_eV": {"r²SCAN+rVV10": -1.03, "rev-vdW-DF2": -1.0, "optB88-vdW": -1.17, "HSE06-D3(BJ)": -1.16, "ωB97M-V": -1.01, "spread": "0.17 eV (17%)"}, "loss_by_heat": {"equation": "C₄H₁₀O₃P* + H* → BuPO₃H₂", "doubts": ["Some of these results are doubtful; see the notes after them."], "note": "In r²SCAN+rVV10 its top is crossed far faster than this, and the rate is set by the escape of what leaves.", "reaction_energy_with_the_by_product_in_the_gas_eV": {"r²SCAN+rVV10": 3.76, "rev-vdW-DF2": 3.46, "optB88-vdW": 3.73, "HSE06-D3(BJ)": 3.72, "ωB97M-V": 3.72, "spread": "0.30 eV (8%)"}, "vibrations": "calculated", "notes_on_the_results": {"doubts": ["The layer is crowded, in that its weakest molecule gains 0.4 eV less than a lone one in r²SCAN+rVV10. Any one molecule's loss can relieve that, so a fast loss may only thin the layer.", "At the end of the path of C₄H₁₀O₃P* + H* → BuPO₃H₂, what should leave has given a proton away, and is still bonded to the face's Si. So that state isn't the equation's products, and no energy is given for those on the surface."]}}, "loss_by_H₂": {"equation": "C₄H₁₀O₃P* + H₂ → BuPO₃H₂ + H*", "doubts": ["Some of these results are doubtful; see the notes after them."], "vibrations": "calculated", "notes_on_the_results": {"doubts": ["The layer is crowded, in that its weakest molecule gains 0.4 eV less than a lone one in r²SCAN+rVV10. Any one molecule's loss can relieve that, so a fast loss may only thin the layer."]}}}}, "precursor_on_a_full_layer": {"TiN(100)": {"not_searched": ["The clean face's reaction Ru(EtCp)(dmpd) → C₁₄H₁₉Ru* + H*, by C–H scission, on the face's metal atoms wasn't searched here.", "The clean face's reaction Ru(EtCp)(dmpd) → C₁₄H₁₉Ru* + H*, by C–H scission, with the H going to the face's N wasn't searched here."], "whole_molecule": {"shortest_distances_Å": {"its Ru to an inhibitor's H": 3.12}, "height_of_its_Ru_above_the_undisturbed_layer's_highest_heavy_atom_Å": 3.7, "bader_charge_of_the_bound_molecule_e": 0.01, "binding_energy_eV": {"r²SCAN+rVV10": -0.47, "rev-vdW-DF2": -0.41, "optB88-vdW": -0.61, "spread": "0.20 eV (43%)"}, "vibrations": "estimated", "desorption": {"log10_rate_constant_per_second": {"r²SCAN+rVV10": ["at once", "at once", "at once"], "rev-vdW-DF2": ["at once", "at once", "at once"], "optB88-vdW": [12.9, "at once", "at once"]}}}}, "SiO₂": {"not_searched": ["The clean face's reaction O–H* + Ru(EtCp)(dmpd) → O–Ru(dmpd)* + EtCpH wasn't searched here."], "whole_molecule": {"shortest_distances_Å": {"its H to an inhibitor's O": 2.44}, "height_of_its_Ru_above_the_undisturbed_layer's_highest_heavy_atom_Å": 0.0, "bader_charge_of_the_bound_molecule_e": 0.02, "binding_energy_eV": {"r²SCAN+rVV10": -0.88, "rev-vdW-DF2": -0.83, "optB88-vdW": -1.18, "HSE06-D3(BJ)": -0.86, "ωB97M-V": -0.98, "spread": "0.35 eV (40%)"}, "vibrations": "estimated", "desorption": {"log10_prefactor_per_second_at_250_C": 18.9, "log10_rate_constant_per_second": {"r²SCAN+rVV10": [11.0, 12.5, "at once"], "rev-vdW-DF2": [11.7, "at once", "at once"], "optB88-vdW": [7.4, 9.6, 11.1], "HSE06-D3(BJ)": [11.3, 12.8, "at once"], "ωB97M-V": [9.8, 11.6, 12.8], "spread": [4.3, null, null]}}}}}, "precursor_on_a_layer_with_one_molecule_missing": {"TiN(100)": {"not_searched": ["The clean face's reaction Ru(EtCp)(dmpd) → C₁₄H₁₉Ru* + H*, by C–H scission, on the face's metal atoms wasn't searched here.", "The clean face's reaction Ru(EtCp)(dmpd) → C₁₄H₁₉Ru* + H*, by C–H scission, with the H going to the face's N wasn't searched here."], "whole_molecule": {"shortest_distances_Å": {"its H to an inhibitor's H": 2.2}, "height_of_its_Ru_above_the_undisturbed_layer's_highest_heavy_atom_Å": 2.9, "bader_charge_of_the_bound_molecule_e": 0.0, "binding_energy_eV": {"r²SCAN+rVV10": -0.64, "rev-vdW-DF2": -0.61, "optB88-vdW": -0.93, "spread": "0.32 eV (50%)"}, "vibrations": "estimated", "desorption": {"log10_rate_constant_per_second": {"r²SCAN+rVV10": [12.6, "at once", "at once"], "rev-vdW-DF2": ["at once", "at once", "at once"], "optB88-vdW": [9.2, 11.1, 12.3]}}}}, "SiO₂": {"not_searched": ["The clean face's reaction O–H* + Ru(EtCp)(dmpd) → O–Ru(dmpd)* + EtCpH wasn't searched here."], "whole_molecule": {"shortest_distances_Å": {"its H to an inhibitor's O": 2.34}, "height_of_its_Ru_above_the_undisturbed_layer's_highest_heavy_atom_Å": -0.5, "bader_charge_of_the_bound_molecule_e": 0.01, "binding_energy_eV": {"r²SCAN+rVV10": -0.91, "rev-vdW-DF2": -0.88, "optB88-vdW": -1.31, "HSE06-D3(BJ)": -0.99, "ωB97M-V": -1.07, "spread": "0.43 eV (47%)"}, "vibrations": "estimated", "desorption": {"log10_prefactor_per_second_at_250_C": 18.9, "log10_rate_constant_per_second": {"r²SCAN+rVV10": [9.4, 11.2, 12.4], "rev-vdW-DF2": [9.7, 11.5, 12.7], "optB88-vdW": [4.6, 7.3, 9.2], "HSE06-D3(BJ)": [8.4, 10.4, 11.8], "ωB97M-V": [7.5, 9.7, 11.2], "spread": [5.1, 4.2, 3.5]}}}, "other_reactions": [{"equation": "O–H* + Ru(EtCp)(dmpd) → O–Ru(EtCp)* + Hdmpd", "doubts": ["Some of these results are doubtful; see the notes after them."], "r²SCAN+rVV10": {"reaction_energy_with_the_by_product_in_the_gas_eV": 0.94}, "notes_on_the_results": {"doubts": ["Its saddle wasn't followed down to the reactants and the products."]}}]}}, "comparison": {"about": "These are calculated steps on ideal slabs, and no forecast of whether or where a film grows, even where the methods agree. A rule that we built on such steps called 22 of 50 published cases of selective deposition rightly (44%), where always saying “no selectivity” gets 25. What follows comes from the same states as the rates above. The precursor's uptake is how often an empty site gains it for at least a second. Where the bound molecule stays that long, every collision is assumed to count, less any that a calculated saddle before that state turns back. Otherwise it's the collisions times the chance of its likeliest reaction that leaves its central atom there. It has a range where a product can fall back or carry that atom off, or where the whole molecule, if it ignored its neighbours, would fill most sites but leaves within a second, as the further step that uses that state up takes a second or no time. Where r²SCAN+rVV10 has a by-product leave within that second, its calculated exit is the further step, and gives no range. By our own criterion the inhibitor stays where a lone molecule takes the layer's form within 100 s at 100 Pa, and then can't return to the gas within a second. A form that loses an H to a metal, or an acidic one to a bare metallic nitride's N or a metal's adsorbed O (whose hop to the metal is assumed), stays instead unless it's over 0.2 eV uphill in free energy, with that H adsorbed or gone as H₂ at 0.1 Pa, and always where we lack the H's energy. The layer is then taken to be complete, unless heat removes one of its molecules, or takes one over the top of a scission on a metal (other than a β hydrogen's), within a second, which may only thin it, and the precursor then has no rate. Nor has it where a form that wouldn't last crosses such a top, or loses one of two fragments other than H, sooner than it returns to the gas. Otherwise, where no form stays the surface is taken to be clean, though a few molecules may still break there, and where only another form does, whose layer wasn't calculated, the precursor has no rate. A layer is full by our own cut-off on what a further molecule gains, and a missing molecule's site is as it was before the inhibitor came. Further bonds, cross-links and reactions of a molecule's leftover ligands are left out, and only a few sorts of loss were searched. A form that has given off a by-product is assumed not to return, though on a hydroxylated oxide it might, by taking a neighbouring OH's proton.", "the_inhibitor's_fate": {"TiN(100)": {"note": "These leave out a possible way of decomposing, which wasn't searched.", "r²SCAN+rVV10": ["stays", "stays", "stays"], "rev-vdW-DF2": ["stays", "stays", "stays"], "optB88-vdW": ["stays", "stays", "stays"]}, "SiO₂": {"r²SCAN+rVV10": ["stays", "stays", "stays"], "rev-vdW-DF2": ["stays", "stays", "stays"], "optB88-vdW": ["stays", "stays", "stays"], "HSE06-D3(BJ)": ["stays", "stays", "stays"], "ωB97M-V": ["stays", "stays", "stays"]}}, "log10_of_the_precursor's_uptake_on_TiN(100)_over_that_on_SiO₂": {"without the inhibitor": {"r²SCAN+rVV10": ["-6.9 to 3.4", "0.4 to 2.6", "-0.7 to 1.1"], "rev-vdW-DF2": ["-10.3 to 2.4", "-1.4 to 1.2", "-2.4 to 0.0"], "optB88-vdW": ["-5.8 to -1.6", -1.4, -2.4], "spread": [5.0, 4.0, 3.5]}}, "at_250_C": {"the inhibitor": "By r²SCAN+rVV10, on TiN(100) the inhibitor stays, and on SiO₂ it stays. On TiN(100) the layer may decompose far sooner than calculated, by a scission that wasn't searched.", "without the inhibitor": "By r²SCAN+rVV10, on TiN(100) the precursor is taken up by reacting (Ru(EtCp)(dmpd) → Ru(EtCp)* + dmpd*), at about 10^-3 s⁻¹, or at about 10^0 s⁻¹ if the product of another path (Ru(EtCp)(dmpd) → C₁₄H₁₉Ru* + H*, by C–H scission, with the H going to the face's N), which can fall back, is used up at once. On TiN(100) part of that reaction's way has no calculated top, so the rate may be too high. On SiO₂ the precursor is taken up by reacting (O–H* + Ru(EtCp)(dmpd) → O–Ru(EtCp)* + Hdmpd), at very roughly 10^-3 s⁻¹. On SiO₂ the top is approximate, so the rate is rough. Its calculated uptake is left undecided between the two by r²SCAN+rVV10 and rev-vdW-DF2, but at least tenfold faster on SiO₂ by optB88-vdW."}}, "run_times": {"about": "Measured hours of all the calculations that this pair draws on, most of which other records share. A card is a GPU.", "programs": ["dft", "dft", "PET-MAD-S 1.6.0", "dft-python", "simple-dftd3 1.7"], "r²SCAN+rVV10": {"core_hours": 3332.92, "card_hours": 1.24}, "rev-vdW-DF2": {"core_hours": 318.19}, "optB88-vdW": {"core_hours": 319.61}, "HSE06-D3(BJ)": {"core_hours": 35.96, "card_hours": 0.25}, "ωB97M-V": {"core_hours": 219.72, "card_hours": 0.61}, "searches, and other runs": {"core_hours": 1989.71, "card_hours": 0.33}}}